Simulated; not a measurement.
{"formula": "Sr2NiAl4Ge2", "space_group": "I4/mmm", "property": "relaxed structure and formation energy", "method": {"name": "r²SCAN", "program": "dft", "known_error": "On alloys and other crystals with few anions or none in our tests, it missed measured formation enthalpies by 0.05 eV per atom and volumes by 1.5% on average. Its competing phases and elements may have used one too. Put on one zero, their energies agreed within 0.13 meV per atom in nine of ten, but about one magnetic run in fifty ended in another state."}, "notes": ["A learned potential took the relaxation's first steps, and DFT finished it. No distortion of lower symmetry was looked for, except any that an order of spins or orbitals brings, so the crystal may be unstable against one.", "The hull is built from a list of measured and predicted phases of these elements, in the same method. Most of those were relaxed by a learned potential and then loosely by DFT, which in a few left the potential's cell as it was.", "In our tests the cohesive energies of 22 transition metals missed by 0.4 eV per atom on average, and a compound carries its elements' errors in proportion.", "The states at the Fermi level are averaged over about 0.1 eV.", "Our list of phases has no other structure of this formula, so none was compared."], "structure": {"cell": {"a": 4.229, "c": 20.702}, "sites": [["Sr", "4e", 0, 0, 0.1844], ["Ni", "2a", 0, 0, 0], ["Al", "8g", 0, 0.5, 0.0625], ["Ge", "4e", 0, 0, 0.3553]], "relaxed_in": "r²SCAN", "before_relaxation": {"source": "a guess, made by putting other elements into another crystal's structure, and relaxing or resizing it with learned potentials", "space_group": "I4/mmm", "cell": {"a": 4.231, "c": 20.625}, "sites": [["Sr", "4e", 0, 0, 0.185], ["Ni", "2a", 0, 0, 0], ["Al", "8g", 0, 0.5, 0.0628], ["Ge", "4e", 0, 0, 0.3554]]}}, "values": {"formation_energy_eV_per_atom": -0.554, "energy_above_hull_meV_per_atom": 1, "cohesive_energy_eV_per_atom": 3.93, "band_gap_eV": 0.0, "states_at_fermi_level_per_eV_per_atom": 0.19, "unenhanced_sommerfeld_coefficient_mJ_per_K2_per_mol_of_atoms": 0.46, "density_g_per_cm3": 4.37, "volume_Å3_per_atom": 20.57, "magnetic_order": "none", "dimensions_of_bonding": 3, "is_polar": false, "nearest_neighbours_Å": {"Ni–Al": 2.48, "Al–Ge": 2.72, "Sr–Ge": 3.1}, "neighbours": {"Sr": "5 Ge (4 at 3.10 and 1 at 3.54 Å) and 4 Al at 3.29 Å", "Ni": "8 Al at 2.48 Å [cube]", "Al": "2 Ni at 2.48 Å, 5 Al (1 at 2.59 and 4 at 2.99 Å), 2 Ge at 2.72 Å and 2 Sr at 3.29 Å", "Ge": "4 Al at 2.72 Å and 5 Sr (4 at 3.10 and 1 at 3.54 Å)"}, "shortest_distances_of_other_pairs_Å": {"Sr–Ni": 3.82}, "lowest_mixture_of_other_formulas": [{"formula": "SrAlGe", "space_group": "P6_3/mmc", "share_of_atoms": 0.583, "formation_energy_eV_per_atom": -0.559, "structure_is_by_analogy": true}, {"formula": "Ni2Al3", "space_group": "P-3m1", "share_of_atoms": 0.278, "formation_energy_eV_per_atom": -0.64, "structure_is_from": "the Materials Project"}, {"formula": "SrAl4", "space_group": "I4/mmm", "share_of_atoms": 0.069, "formation_energy_eV_per_atom": -0.26, "structure_is_from": "the Materials Project"}, {"formula": "SrAl2Ge2", "space_group": "P-3m1", "share_of_atoms": 0.069, "formation_energy_eV_per_atom": -0.489, "structure_is_from": "the Materials Project"}], "energy_above_that_mixture_meV_per_atom": 1}, "notes_on_the_results": {"notes": ["The strongest bonds, judged by their lengths, form a three-dimensional network, which would be layers without the Sr–Ge bonds of 3.54 Å or more.", "The formation energy is relative to fcc Sr (ferromagnetic in r²SCAN, unlike the real metal; the moments lower it by about 8 meV per atom), ferromagnetic fcc Ni, fcc Al and diamond Ge.", "The relaxed crystal is itself among the listed phases, one built by analogy with a form of Tb₂NiAl₄Ge₂.", "No moments survive from a start with parallel spins.", "It has no gap, as the valence and conduction bands overlap, by at least 0.26 eV."]}, "run_times": {"relaxation_and_ground_state": ["The learned potential PET-OMat, first guess at the structure, which DFT may not use (9 atoms): 8 s on 4 vCPUs (AMD EPYC).", "r²SCAN single point, 4 runs (9 atoms): from 10 s (243 k-points, light settings) to 15 s (576 k-points) on 4 vCPUs (AMD EPYC), summing to 50 s.", "r²SCAN relaxation (9 atoms, 243 k-points, 6 steps): 8 s on 16 vCPUs (AMD EPYC).", "r²SCAN single point with band energies, 2 runs (9 atoms, 243 k-points): 9 s (bands at 390 k-points) and 10 s (bands at 119 k-points) on 16 vCPUs (AMD EPYC).", "r²SCAN single point with band energies, 2 runs (9 atoms, 243 k-points): 10 s (bands at 49 k-points) and 14 s (bands at 46 k-points) on 4 vCPUs (AMD EPYC).", "Together these used 13 vCPU-minutes."]}}